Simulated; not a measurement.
{"material": "amorphous SiO₂/largely crystalline HfO₂ with an oxide layer of 75% Zr and 25% Al", "family": "dipole layers between amorphous silica and largely crystalline hafnia", "design": {"dopant": "Zr", "codopant": "Al", "share": 25}, "added_cations_1e14_per_cm2": {"Al": 1.81, "Zr": 5.44}, "method": "Learned potentials made this structure. NEP89 quenched the two films, and PET-MAD relaxed them, and then, with every mass set to 25 u, melted the middle of the stack at 5000 K, held it at 3200 K for 4.5 ps, cooled it to 1400 K in 9 ps and then to 100 K, and relaxed it. r²SCAN at 500 eV (PAW, Γ point, dipole correction) then relaxed it for up to 12 steps, towards 0.12 eV/Å. Atoms tagged 0 stayed where the potentials put them, and those tagged 2 moved as one body. The undoped stacks' and crystalline oxides' values were calculated beforehand in the DFT code, with the same PAW files. A threshold shift is the vacuum step of a blank, which is the same stack with a layer of HfO₂, less this stack's.", "check_against_measurements": "This method missed its check: for six elements, differences between mean shifts were 0.32 V off, where 0.25 was allowed and predicting no change gives 0.44. That supports a large change's direction, and not its size. The other quantities are unchecked. Measured with Al alone, in other stacks: +40 mV for each 10¹⁴/cm² (Suarez-Segovia et al., IEEE Electron Device Letters), and +0.12 V for 0.56 nm of its oxide (Zheng et al., IEEE Transactions on Electron Devices, 2022). No measured shift was compared for Zr.", "limits": "There is no silicon channel, gate metal or fixed charge, and the layer was put at the interface by hand. The potentials have no explicit long-range electrostatics. PET-MAD's energies favour large dipoles more than r²SCAN's do, so it probably exaggerates differences between layers. The slab's free faces can set its gap. The melt's height is fixed by an assumed volume for each oxide, which the added thickness mostly repeats.", "note": "This is one small glass. Its step scatters from glass to glass by 0.6 to 1.2 V, depending on the layer, so only the mean of many is a prediction. A state's shares are as the DFT code divides it among the atoms, and another division would give other shares.", "zero_of_the_shifts": "The blank only adds HfO₂ to HfO₂, which should shift nothing, yet its vacuum step lies 0.26 ± 0.05 V from that of the stack with no layer, for an unknown cause. So the zero of these shifts is unsure by about that much, and those from the blank were mostly more negative than the measured ones. This layer's mean shift is negative from the blank and positive from the stack with no layer, so the calculation doesn't show which way it moves a threshold.", "threshold_shift_of_all_cells_V": {"mean": -0.049, "standard_error": 0.066, "cells": 128, "mean_from_the_stack_with_no_layer": 0.216}, "r2SCAN": {"vacuum_step_hafnia_less_silica_eV": -0.936, "slab_gap_eV": 3.811, "highest_filled_state_shares": {"O": 0.96, "Si": 0.0, "Hf": 0.04, "Zr": 0.0, "Al": 0.0}, "lowest_empty_state_shares": {"O": 0.41, "Si": 0.01, "Hf": 0.35, "Zr": 0.23, "Al": 0.0}, "threshold_shift_V": -0.014, "largest_force_left_eV_per_angstrom": 0.121, "dopants": {"Al": {"effective_coordination_number": 4.28, "oxygen_bond_angstrom": 1.791, "share_of_its_oxygens_on_Si": 0.44, "share_of_its_oxygens_on_Hf": 0.67}, "Zr": {"effective_coordination_number": 5.07, "oxygen_bond_angstrom": 2.062, "share_of_its_oxygens_on_Si": 0.35, "share_of_its_oxygens_on_Hf": 0.74}}, "Si_O_Si_bridges": 40, "oxygens_on_one_Si": 16, "O_O_bonds": 0}, "structure_from_the_learned_potentials": {"cell_angstrom": [10.5, 10.5, 29.0], "elements": "O O O O Si O O Si O O O Si O O Si O O Si O O O O O O O O O O Si O Si O Si O O Si O Si O O O O Si O Si O O Si O O Si Si Si O O Si O O O O O Si Si O Si Si O Si Si Si O O O O O O O O O O Hf Hf Hf Hf Hf O Hf O O Hf Hf O O O O O O O O Hf O O O Hf Hf O Hf O O Hf Hf O Hf O O Hf O O O O O O Hf O O Hf Hf Hf O O Hf Hf Hf O Hf O O O O O O O O O Zr O Al O Zr O O Zr O Al O Zr O O Zr O O Zr O O O O O", "tags": "01000010101100001000110010110110011101110110101010101000111111100011011021212121222121112212122222112212122111122221211112211211211122221111122111111111111111111111111", "positions_angstrom": [[1.927, 1.31, 7.76], [7.722, 7.269, 10.136], [3.949, 4.829, 5.989], [0.362, 1.265, 5.639], [1.901, 1.433, 6.127], [4.692, 8.739, 5.505], [6.084, 8.209, 11.957], [2.369, 4.428, 6.119], [0.59, 0.282, 10.195], [0.579, 6.617, 7.563], [2.78, 4.116, 11.348], [6.699, 4.305, 12.073], [9.398, 4.539, 7.34], [5.057, 4.369, 8.19], [8.849, 8.543, 6.185], [2.846, 0.21, 5.613], [8.975, 0.72, 12.196], [0.757, 1.27, 8.877], [10.086, 7.746, 5.464], [2.122, 8.178, 5.984], [0.437, 9.568, 12.506], [8.64, 7.902, 12.638], [7.41, 8.107, 5.552], [7.438, 3.297, 8.565], [4.987, 2.306, 9.458], [5.612, 6.641, 6.799], [4.748, 7.948, 9.67], [4.279, 6.356, 11.581], [5.364, 5.053, 6.759], [10.036, 5.411, 12.08], [4.62, 1.234, 10.588], [6.166, 9.104, 7.623], [8.04, 3.655, 7.088], [3.028, 1.443, 11.082], [0.125, 5.018, 9.657], [8.914, 8.139, 9.427], [9.86, 1.13, 8.072], [9.969, 10.251, 11.286], [0.869, 2.569, 12.26], [1.138, 2.642, 9.687], [2.357, 2.89, 5.566], [3.737, 1.014, 14.059], [7.414, 7.303, 11.769], [6.804, 4.389, 6.278], [1.966, 2.722, 11.076], [1.598, 4.3, 7.575], [3.574, 8.959, 12.007], [5.981, 8.136, 6.315], [7.991, 3.378, 12.282], [1.528, 5.65, 5.364], [4.909, 8.414, 18.048], [9.491, 1.085, 6.485], [5.96, 3.543, 9.21], [8.904, 10.156, 6.033], [3.611, 9.394, 7.811], [0.962, 7.053, 6.046], [5.461, 1.321, 11.904], [1.722, 6.518, 11.312], [10.258, 7.481, 10.067], [8.914, 9.562, 10.23], [6.164, 4.323, 10.575], [8.323, 0.881, 13.708], [4.632, 7.925, 11.295], [8.875, 8.168, 7.759], [4.966, 9.235, 8.702], [0.256, 5.11, 8.078], [2.909, 5.702, 13.599], [0.234, 6.137, 10.819], [3.306, 9.262, 6.212], [2.897, 5.631, 11.958], [5.003, 10.396, 9.787], [8.444, 2.309, 6.265], [2.647, 6.553, 23.574], [4.422, 2.204, 17.837], [2.643, 1.304, 23.576], [6.945, 4.413, 16.958], [6.144, 8.994, 23.632], [1.389, 2.425, 19.309], [4.392, 1.344, 21.622], [2.487, 9.101, 14.842], [9.645, 5.182, 22.102], [4.395, 2.597, 23.206], [0.896, 7.846, 23.204], [2.93, 1.99, 15.809], [7.894, 7.846, 23.204], [2.694, 0.033, 20.012], [0.805, 4.1, 18.629], [9.627, 0.256, 20.025], [7.894, 1.346, 21.621], [0.895, 2.596, 23.205], [0.912, 0.533, 19.167], [2.645, 8.994, 23.636], [8.136, 6.434, 18.061], [0.896, 4.068, 21.816], [0.891, 1.345, 21.62], [2.645, 3.745, 23.634], [9.644, 6.55, 23.574], [7.892, 6.596, 21.619], [0.618, 6.784, 14.506], [4.345, 0.858, 19.337], [6.143, 6.553, 23.574], [9.645, 3.742, 23.627], [8.855, 10.132, 14.602], [2.647, 10.432, 22.107], [7.088, 6.52, 16.251], [6.144, 1.304, 23.576], [6.145, 5.182, 22.103], [0.093, 8.983, 16.158], [9.863, 5.171, 19.792], [7.988, 4.485, 18.798], [8.738, 9.676, 16.632], [7.894, 9.319, 21.816], [6.145, 10.433, 22.106], [9.645, 8.99, 23.627], [6.145, 3.744, 23.631], [1.522, 5.213, 15.333], [4.393, 6.594, 21.617], [1.08, 8.831, 18.691], [8.411, 7.808, 15.569], [4.564, 9.974, 17.897], [3.387, 7.743, 17.79], [4.394, 4.067, 21.817], [4.394, 7.844, 23.204], [7.36, 0.846, 17.028], [7.145, 2.622, 18.924], [7.895, 2.597, 23.205], [7.883, 0.709, 19.179], [10.304, 2.317, 16.071], [4.395, 9.317, 21.817], [2.298, 5.474, 19.474], [1.95, 9.133, 16.806], [0.526, 7.131, 19.605], [9.646, 10.432, 22.104], [0.899, 9.318, 21.818], [2.645, 5.182, 22.104], [7.894, 4.069, 21.815], [6.124, 0.216, 19.979], [5.57, 8.019, 19.441], [9.077, 2.164, 14.425], [3.506, 5.359, 16.396], [2.146, 0.505, 17.366], [9.645, 1.3, 23.577], [0.894, 6.593, 21.62], [1.199, 1.302, 15.075], [4.485, 4.729, 14.619], [9.435, 7.907, 20.121], [5.321, 1.849, 13.548], [9.574, 3.551, 17.697], [2.512, 10.102, 13.202], [5.814, 7.844, 16.847], [2.676, 3.567, 14.648], [9.935, 8.254, 14.103], [10.388, 4.157, 14.863], [2.872, 6.064, 17.869], [7.938, 9.252, 18.418], [6.238, 2.492, 16.965], [6.633, 5.423, 19.921], [5.021, 2.759, 15.334], [9.836, 3.624, 12.96], [6.795, 1.099, 14.078], [9.884, 0.771, 17.475], [7.483, 7.437, 19.703], [5.5, 3.721, 13.06], [1.125, 6.023, 17.362], [7.124, 5.829, 12.358], [5.984, 5.931, 14.773], [1.506, 3.35, 16.804]]}, "structure_after_r2SCAN": {"cell_angstrom": [10.5, 10.5, 29.0], "elements": "O O O O Si O O Si O O O Si O O Si O O Si O O O O O O O O O O Si O Si O Si O O Si O Si O O O O Si O Si O O Si O O Si Si Si O O Si O O O O O Si Si O Si Si O Si Si Si O O O O O O O O O O Hf Hf Hf Hf Hf O Hf O O Hf Hf O O O O O O O O Hf O O O Hf Hf O Hf O O Hf Hf O Hf O O Hf O O O O O O Hf O O Hf Hf Hf O O Hf Hf Hf O Hf O O O O O O O O O Zr O Al O Zr O O Zr O Al O Zr O O Zr O O Zr O O O O O", "tags": "01000010101100001000110010110110011101110110101010101000111111100011011021212121222121112212122222112212122111122221211112211211211122221111122111111111111111111111111", "positions_angstrom": [[1.927, 1.31, 7.76], [7.746, 7.28, 10.098], [3.949, 4.829, 5.989], [0.362, 1.265, 5.639], [1.901, 1.433, 6.127], [4.692, 8.739, 5.505], [6.162, 8.211, 11.972], [2.369, 4.428, 6.119], [0.658, 0.264, 10.17], [0.579, 6.617, 7.563], [2.876, 4.125, 11.245], [6.869, 4.366, 11.973], [9.398, 4.539, 7.34], [5.057, 4.369, 8.19], [8.849, 8.543, 6.185], [2.846, 0.21, 5.613], [9.04, 0.669, 12.134], [0.757, 1.27, 8.877], [10.086, 7.746, 5.464], [2.122, 8.178, 5.984], [0.555, 9.531, 12.444], [8.771, 7.949, 12.5], [7.41, 8.107, 5.552], [7.438, 3.297, 8.565], [5.054, 2.45, 9.674], [5.612, 6.641, 6.799], [4.803, 7.976, 9.688], [4.37, 6.372, 11.576], [5.364, 5.053, 6.759], [10.172, 5.44, 12.092], [4.739, 1.224, 10.633], [6.166, 9.104, 7.623], [8.04, 3.655, 7.088], [3.158, 1.451, 11.17], [0.12, 4.988, 9.653], [8.949, 8.134, 9.406], [9.86, 1.13, 8.072], [10.055, 10.196, 11.254], [0.984, 2.584, 12.243], [1.214, 2.618, 9.692], [2.357, 2.89, 5.566], [4.063, 0.94, 13.998], [7.502, 7.334, 11.735], [6.804, 4.389, 6.278], [2.078, 2.712, 11.057], [1.598, 4.3, 7.575], [3.656, 9.016, 11.95], [5.981, 8.136, 6.315], [8.121, 3.389, 12.223], [1.528, 5.65, 5.364], [5.111, 8.092, 18.027], [9.491, 1.085, 6.485], [6.006, 3.633, 9.235], [8.904, 10.156, 6.033], [3.611, 9.394, 7.811], [0.962, 7.053, 6.046], [5.686, 1.154, 11.884], [1.82, 6.518, 11.178], [10.296, 7.463, 10.03], [8.988, 9.561, 10.178], [6.373, 4.55, 10.473], [8.496, 0.799, 13.674], [4.703, 7.953, 11.313], [8.875, 8.168, 7.759], [4.966, 9.235, 8.702], [0.256, 5.11, 8.078], [2.964, 5.654, 13.496], [0.303, 6.134, 10.778], [3.306, 9.262, 6.212], [2.972, 5.632, 11.863], [5.027, 10.487, 9.671], [8.444, 2.309, 6.265], [2.758, 6.258, 23.174], [4.765, 1.891, 17.345], [2.754, 1.008, 23.177], [7.469, 4.142, 16.507], [6.256, 8.698, 23.233], [1.984, 2.068, 19.072], [4.503, 1.048, 21.223], [2.89, 8.952, 14.707], [9.756, 4.886, 21.703], [4.506, 2.301, 22.807], [1.007, 7.55, 22.804], [3.285, 1.933, 15.668], [8.005, 7.551, 22.804], [2.842, -0.422, 19.648], [1.137, 3.719, 18.589], [9.744, 0.048, 19.663], [8.005, 1.05, 21.222], [1.006, 2.3, 22.805], [1.081, 0.272, 18.926], [2.756, 8.698, 23.236], [8.612, 6.143, 17.762], [1.008, 3.772, 21.416], [1.002, 1.049, 21.221], [2.756, 3.449, 23.234], [9.755, 6.255, 23.175], [8.003, 6.3, 21.22], [0.775, 6.613, 14.42], [4.342, 0.615, 18.87], [6.254, 6.257, 23.174], [9.756, 3.446, 23.228], [8.932, 9.973, 14.476], [2.758, 10.136, 21.708], [7.439, 6.25, 16.036], [6.256, 1.008, 23.177], [6.256, 4.887, 21.704], [0.478, 8.898, 15.771], [10.06, 4.859, 19.534], [8.287, 4.213, 18.466], [9.11, 9.47, 16.462], [8.006, 9.023, 21.417], [6.256, 10.137, 21.707], [9.756, 8.695, 23.228], [6.256, 3.448, 23.231], [1.696, 5.077, 15.252], [4.504, 6.298, 21.218], [1.129, 8.632, 18.306], [8.686, 7.642, 15.413], [4.745, 9.586, 17.543], [3.587, 7.448, 17.806], [4.506, 3.771, 21.417], [4.506, 7.549, 22.805], [7.767, 0.615, 16.767], [7.314, 2.415, 18.501], [8.006, 2.301, 22.805], [7.943, 0.496, 18.913], [10.667, 2.098, 15.903], [4.506, 9.021, 21.418], [2.606, 5.05, 19.334], [2.336, 8.968, 16.626], [0.61, 6.874, 19.209], [9.758, 10.136, 21.705], [1.01, 9.023, 21.418], [2.756, 4.886, 21.704], [8.005, 3.773, 21.416], [6.149, 0.076, 19.573], [5.795, 7.951, 19.46], [9.38, 2.009, 14.325], [3.679, 5.227, 16.244], [2.56, 0.343, 17.181], [9.756, 1.004, 23.177], [1.005, 6.297, 21.22], [1.574, 1.092, 14.846], [4.619, 4.738, 14.417], [9.574, 7.652, 19.826], [5.536, 1.882, 13.438], [9.924, 3.09, 17.658], [2.654, 10.163, 13.246], [6.163, 7.261, 17.106], [2.854, 3.482, 14.484], [10.167, 8.113, 13.931], [10.546, 4.034, 14.851], [3.101, 5.774, 17.787], [8.111, 9.032, 18.142], [6.643, 2.247, 16.49], [6.821, 5.175, 19.434], [5.233, 2.84, 15.1], [9.96, 3.627, 12.931], [7.022, 1.266, 14.168], [10.338, 0.516, 17.177], [7.647, 7.184, 19.294], [5.624, 3.715, 12.836], [1.325, 5.79, 17.329], [7.303, 5.859, 12.372], [6.097, 5.937, 14.667], [1.798, 3.166, 16.686]]}, "run_times": ["melt and quench of 2 cells with the learned potential PET-MAD, 64 runs (167 atoms): 2,811 to 7,148 s each on 4 vCPUs (AMD EPYC, Intel Xeon).", "r²SCAN relaxation, 128 runs (167 atoms): 130 to 963 s each on 16 vCPUs (AMD EPYC, Intel Xeon).", "HSE06 single point, 4 runs (167 atoms): 444 to 1,041 s each on 16 vCPUs (AMD EPYC, Intel Xeon)."]}